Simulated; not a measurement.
{"formula": "Pt2HfSi", "space_group": "Cmcm", "property": "orbital make-up of the electronic states", "method": {"name": "r²SCAN, with Löwdin's projections of the states", "program": "our DFT code", "known_error": "In our tests on 61 crystals, our DFT code and VASP agreed within 0.05 eV on a centre and 1 point on a share nine times in ten, but another choice of orbitals often changes a share by 10 to 60% of itself, and typically moves a centre by 0.1 eV, or by 0.3 for an early metal's d and 0.7 for a metal's p."}, "notes": ["Our DFT code projects the states on free atoms' orbitals, made orthogonal by Löwdin's method, and our own script averages over energy, so counts and shares are approximate.", "A shell's centre is the mean energy of the middle 80% of its filled states, over all its element's atoms, and its marks are the means around their 10% and 90% points. Its count includes its share of the bonds, so a formally empty shell has one too.", "Energies are from the Fermi level, and states are counted down to −12 eV, or −17 for Hf 5d and Si 3p. A shell may have gaps between its marks, so its centre is a mean and needn't be a level. Weight in a distant band can pull a mark far out, and the centre too.", "Densities of states are of both spins, and are converged to about 5%, except beside narrow peaks and in dips. Those at the Fermi level are averaged over about 0.1 eV, so beside a steep edge they take in its tail.", "The rest of the states lies in shells that aren't named, such as most elements' outer s, or in no orbital, as between the atoms. Most metals' empty p shells aren't projected on, so their neighbours' counts and shares take in part of that weight.", "These states are calculated without spin–orbit coupling, which would split Hf 5d and Pt 5d."], "values": {"filled_shells": {"Pt 5d": {"electrons_per_atom": 8.9, "centre_eV": -4.59, "lower_mark_eV": -6.8, "upper_mark_eV": -2.2}, "Hf 5d": {"electrons_per_atom": 3.0, "centre_eV": -3.5, "lower_mark_eV": -7.6, "upper_mark_eV": -0.8}, "Si 3p": {"electrons_per_atom": 3.0, "centre_eV": -5.16, "lower_mark_eV": -8.0, "upper_mark_eV": -1.1}}, "states_at_the_fermi_level_per_eV_per_atom": 0.34, "mean_states_per_eV_per_atom_in_ranges_from_the_fermi_level": {"−1.5 to 0 eV": 0.32, "−0.3 to 0 eV": 0.32, "0 to 0.3 eV": 0.42, "0 to 1.5 eV": 0.47}, "shares_at_the_fermi_level_percent": {"Hf 5d": 36, "Pt 5d": 35, "Si 3p": 19, "the rest": 10}, "states_at_the_fermi_level_per_eV_per_atom_of_its_element": {"Pt 5d": 0.24, "Hf 5d": 0.5, "Si 3p": 0.26}}, "structure": {"cell": {"a": 3.839, "b": 9.633, "c": 6.875}, "sites": [["Pt", "8f", 0, 0.1389, 0.0477], ["Hf", "4c", 0, 0.4422, 0.25], ["Si", "4c", 0, 0.7258, 0.25]], "relaxed_in": "r²SCAN", "starting_structure": "a calculated one from the Open Quantum Materials Database"}, "ground_state": {"method": "r²SCAN", "program": "our DFT code", "energy_above_hull_meV_per_atom": 12, "magnetic_order": "none"}, "notes_on_the_results": {"notes": ["Within 1.5 eV of the Fermi level the density of states, per eV and atom and averaged over about 0.1 eV, is highest (0.68) at the upper end of that range. Within 1.5 eV of the Fermi level it is lowest (0.25) at −0.80 eV."]}, "run_times": {"this_property": ["Our DFT code, r²SCAN single point with density of states (8 atoms, 500 k-points, 3,240-point k-mesh for the density of states): 34 s on 16 vCPUs (AMD EPYC)."]}}